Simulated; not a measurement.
{"material": "amorphous Nb₀.₇Si₀.₃O₂.₃₅ on InAlAs₂", "family": "amorphous insulators on silicon, germanium and other cubic channels", "design": {"channel": "InAlAs2", "host": "Nb", "guest": "Si", "share": 0.3, "nitrogen": 0}, "what": "one periodic stack of amorphous Nb₀.₇Si₀.₃O₂.₃₅ and InAlAs₂(001), with two interfaces", "formula": "Al24In24Nb30As40O113Si13", "method": "A stack is periodic, with two abrupt interfaces on InAlAs₂(001), and has no native oxide, interlayer, hydrogen or fixed charge. Both of the channel's faces end in Al and In. The insulator has just enough extra anions to take the electrons of the faces' cut bonds. The channel is an unstrained, ordered cell of eight atoms, and not a random alloy. The insulator was melted and quenched between the faces by the learned potential PET-MAD, with every mass set to 25 u, under restraints that keep the channel whole, its back bonds free of anions, the anions apart and the film unpolarised. Then r²SCAN relaxed it for up to about eight steps at one k-point, with the channel's inner planes held, and lined up the two sides by the potentials at their atoms. The insulator's edges are medians over 6 cells of the glass alone, which PET-MAD quenched and r²SCAN relaxed. They are from PBE0 with 1/ε∞ of exact exchange, in one snapshot of PET-MAD's zero-point and 300 K vibrations. The channel's edges are HSE06's at r²SCAN's lattice, with the valence edge raised as spin–orbit coupling raises r²SCAN's. The code is our DFT code, but for the channel's lattice and spin–orbit shift and the glass's ε∞, which are VASP's.", "check_against_measurements": {"summary": "This method failed its check, against internal photoemission from one group on 12 channels and photoemission from seven groups on silicon. Between channels, a change in the insulator's conduction edge over the channel's valence edge was 0.68 eV off (root mean square), where 0.5 was allowed and predicting no change gives 0.70. A change of insulator was 0.69 eV off for electrons, against 0.64, and 0.87 for holes, against 0.92. Without silica, both were about twice as far off as predicting no change. Against internal photoemission, the conduction edges of insulators other than silica lay 0.5 eV too low on silicon, on average, and 0.5 eV too high on germanium. Barriers for holes were 0.7 eV too high on average, and Al₂O₃'s and HfO₂'s on silicon 0.9 to 2.3 eV too high. Nine of the alloy channels weren't compared, SiGe among them. The channel's gap, which the barrier for electrons subtracts, is unchecked, as are the density, the permittivity and the bonds.", "properties": {}}, "caveats": ["The potential feels no long-range field, and it sets where the ions near the interface end up, and so the interface's dipole. Melting eight pairs again in r²SCAN moved their mean barriers by up to 0.7 eV, and the standard errors leave that out.", "A stack has a gap if r²SCAN gives it over 0.3 eV at its one k-point. The others are averaged in, and the mean is unsound if they are the majority.", "By our own rule, a cell is partly crystallised if its cations' strongest Bragg peak is over half a perfect crystal's. Glassy ones have 0.15 to 0.4 of it, and some lie between.", "The hybrid's gaps of these glasses can miss those of real films by about 2 eV either way. Silica's is 9.9 eV against a measured 8.9 (Afanas'ev and Stesmans, 2000)."], "this_stack": {"electron_barrier_ev": 0.593, "hole_barrier_ev": 3.76, "r2scan_gap_at_one_k_point_ev": 1.298}, "mean_of_all_stacks": {"electron_barrier_ev": 0.411, "hole_barrier_ev": 3.941, "percent_with_a_gap": 90.0}, "partly_crystallised": false, "strongest_bragg_peak_of_the_cations": 0.23, "mean_atom_of_the_channel_faces": {"bonds_to_insulator_anions": 2.312, "bonds_to_insulator_cations": 0.188, "bonds_along_the_face": 0.0, "share_with_under_four_bonds": 0.0}, "largest_force_left_ev_angstrom": 0.105, "quench_ps": 13.8, "structure_from_learned_potential": {"lattice_angstrom": [[11.771, 0.0, 0.0], [0.0, 11.771, 0.0], [0.0, 0.0, 36.191]], "sites_fractional": [["Al", 0.023, 0.0275, 0.4099], ["In", 0.225, 0.2475, 0.4066], ["Al", 0.0261, 0.5118, 0.405], ["In", 0.239, 0.7326, 0.4052], ["Al", 0.5148, 0.0322, 0.4113], ["In", 0.737, 0.2272, 0.4104], ["Al", 0.4893, 0.5153, 0.3985], ["In", 0.7253, 0.7428, 0.4066], ["As", 0.1071, 0.3732, 0.3614], ["As", 0.3829, 0.1366, 0.3691], ["As", 0.1124, 0.8784, 0.3692], ["As", 0.3836, 0.6417, 0.3589], ["As", 0.6153, 0.3725, 0.3677], ["As", 0.8888, 0.1253, 0.3676], ["As", 0.6027, 0.8818, 0.3675], ["As", 0.8899, 0.6374, 0.3685], ["Al", 0.9947, 0.2463, 0.324], ["In", 0.254, 0.0024, 0.3276], ["Al", 0.9996, 0.7558, 0.3258], ["In", 0.2498, 0.4989, 0.3243], ["Al", 0.5011, 0.2533, 0.3263], ["In", 0.7507, 0.9984, 0.3274], ["Al", 0.5061, 0.7602, 0.3229], ["In", 0.7533, 0.501, 0.328], ["As", 0.1142, 0.125, 0.2846], ["As", 0.3858, 0.375, 0.2846], ["As", 0.1142, 0.625, 0.2846], ["As", 0.3858, 0.875, 0.2846], ["As", 0.6142, 0.125, 0.2846], ["As", 0.8858, 0.375, 0.2846], ["As", 0.6142, 0.625, 0.2846], ["As", 0.8858, 0.875, 0.2846], ["Al", 0.0, 0.0, 0.2439], ["In", 0.25, 0.25, 0.2439], ["Al", 0.0, 0.5, 0.2439], ["In", 0.25, 0.75, 0.2439], ["Al", 0.5, 0.0, 0.2439], ["In", 0.75, 0.25, 0.2439], ["Al", 0.5, 0.5, 0.2439], ["In", 0.75, 0.75, 0.2439], ["As", 0.1142, 0.375, 0.2033], ["As", 0.3858, 0.125, 0.2033], ["As", 0.1142, 0.875, 0.2033], ["As", 0.3858, 0.625, 0.2033], ["As", 0.6142, 0.375, 0.2033], ["As", 0.8858, 0.125, 0.2033], ["As", 0.6142, 0.875, 0.2033], ["As", 0.8858, 0.625, 0.2033], ["Al", 0.0, 0.25, 0.1626], ["In", 0.25, 0.0, 0.1626], ["Al", 0.0, 0.75, 0.1626], ["In", 0.25, 0.5, 0.1626], ["Al", 0.5, 0.25, 0.1626], ["In", 0.75, 0.0, 0.1626], ["Al", 0.5, 0.75, 0.1626], ["In", 0.75, 0.5, 0.1626], ["As", 0.1142, 0.125, 0.122], ["As", 0.3858, 0.375, 0.122], ["As", 0.1142, 0.625, 0.122], ["As", 0.3858, 0.875, 0.122], ["As", 0.6142, 0.125, 0.122], ["As", 0.8858, 0.375, 0.122], ["As", 0.6142, 0.625, 0.122], ["As", 0.8858, 0.875, 0.122], ["Al", 0.0029, 0.9959, 0.0821], ["In", 0.2457, 0.259, 0.0793], ["Al", 0.0091, 0.4945, 0.0802], ["In", 0.2473, 0.7536, 0.0812], ["Al", 0.5007, 0.9993, 0.0793], ["In", 0.7535, 0.2428, 0.0797], ["Al", 0.4964, 0.501, 0.0811], ["In", 0.744, 0.7587, 0.0816], ["As", 0.1088, 0.3727, 0.0324], ["As", 0.3888, 0.1374, 0.04], ["As", 0.1136, 0.8755, 0.0388], ["As", 0.3791, 0.6299, 0.0406], ["As", 0.605, 0.3696, 0.0428], ["As", 0.8982, 0.1171, 0.0424], ["As", 0.6267, 0.8846, 0.0371], ["As", 0.895, 0.6345, 0.0439], ["Al", 0.9822, 0.2331, 0.9882], ["In", 0.2304, 0.0311, 0.0024], ["Al", 0.9855, 0.7588, 0.9988], ["In", 0.2456, 0.5114, 0.9951], ["Al", 0.5389, 0.2034, 0.9907], ["In", 0.7841, 0.0078, 0.9896], ["Al", 0.5217, 0.7342, 0.0027], ["In", 0.7697, 0.4864, 0.0144], ["Si", 0.6458, 0.7572, 0.571], ["O", 0.4835, 0.8118, 0.9639], ["O", 0.516, 0.5303, 0.9086], ["O", 0.3254, 0.6162, 0.867], ["O", 0.0094, 0.0159, 0.5287], ["O", 0.0893, 0.4581, 0.8832], ["Si", 0.1424, 0.7406, 0.7305], ["O", 0.8943, 0.1479, 0.7294], ["O", 0.9908, 0.7539, 0.629], ["Nb", 0.6648, 0.2613, 0.7266], ["O", 0.8858, 0.4461, 0.5021], ["O", 0.201, 0.5604, 0.9357], ["O", 0.0636, 0.9569, 0.608], ["O", 0.9057, 0.8638, 0.9738], ["O", 0.2993, 0.8388, 0.8655], ["O", 0.5031, 0.5025, 0.4862], ["Nb", 0.0546, 0.5991, 0.9085], ["Si", 0.6189, 0.5403, 0.4663], ["O", 0.4822, 0.0839, 0.9684], ["O", 0.3439, 0.3673, 0.6796], ["Si", 0.4634, 0.1053, 0.6269], ["Si", 0.3368, 0.5934, 0.7524], ["O", 0.8842, 0.147, 0.9567], ["O", 0.9199, 0.5155, 0.917], ["O", 0.2987, 0.9455, 0.956], ["O", 0.3237, 0.3781, 0.8869], ["O", 0.0142, 0.2051, 0.8736], ["O", 0.0028, 0.9813, 0.6821], ["O", 0.9945, 0.9721, 0.4543], ["Nb", 0.3024, 0.0716, 0.7078], ["Si", 0.7384, 0.8719, 0.6896], ["O", 0.5997, 0.1137, 0.621], ["O", 0.987, 0.38, 0.5589], ["Nb", 0.3845, 0.4937, 0.5241], ["O", 0.9525, 0.995, 0.9082], ["O", 0.198, 0.3581, 0.45], ["Nb", 0.1062, 0.9671, 0.7771], ["Nb", 0.8974, 0.687, 0.7323], ["O", 0.8565, 0.1252, 0.8078], ["O", 0.1593, 0.5681, 0.4232], ["O", 0.1748, 0.2018, 0.6632], ["O", 0.2988, 0.4539, 0.6132], ["O", 0.1914, 0.6527, 0.6295], ["O", 0.5125, 0.4308, 0.5534], ["O", 0.1511, 0.8624, 0.813], ["O", 0.0234, 0.292, 0.937], ["Nb", 0.5198, 0.9536, 0.9435], ["O", 0.436, 0.9764, 0.8992], ["O", 0.6013, 0.6278, 0.5647], ["O", 0.7496, 0.4511, 0.5592], ["O", 0.2269, 0.9754, 0.4885], ["O", 0.5238, 0.797, 0.4863], ["O", 0.9102, 0.8199, 0.5659], ["O", 0.4369, 0.6404, 0.6526], ["O", 0.2261, 0.9454, 0.6704], ["O", 0.7389, 0.7453, 0.6044], ["O", 0.0392, 0.7049, 0.7586], ["O", 0.997, 0.3188, 0.7779], ["O", 0.8503, 0.5417, 0.6318], ["O", 0.0978, 0.1239, 0.9728], ["O", 0.8647, 0.3373, 0.9914], ["Nb", 0.3241, 0.6354, 0.6118], ["O", 0.3482, 0.6061, 0.5565], ["O", 0.1163, 0.2014, 0.5122], ["O", 0.6227, 0.1123, 0.4257], ["O", 0.1231, 0.1215, 0.4319], ["Nb", 0.9534, 0.3717, 0.892], ["Nb", 0.7528, 0.2858, 0.9562], ["O", 0.3895, 0.4659, 0.9618], ["O", 0.1816, 0.076, 0.902], ["Nb", 0.0346, 0.1301, 0.9216], ["O", 0.5209, 0.3324, 0.7254], ["Nb", 0.5412, 0.6618, 0.6903], ["Si", 0.6211, 0.4918, 0.5719], ["O", 0.9217, 0.4698, 0.4338], ["O", 0.3426, 0.4544, 0.7483], ["O", 0.5492, 0.8428, 0.5848], ["O", 0.2853, 0.5391, 0.484], ["Nb", 0.0396, 0.1563, 0.6873], ["Nb", 0.907, 0.3699, 0.7368], ["O", 0.6962, 0.809, 0.5327], ["O", 0.7066, 0.4382, 0.459], ["O", 0.0747, 0.7532, 0.6918], ["O", 0.1114, 0.6673, 0.8613], ["O", 0.6148, 0.8052, 0.6874], ["Nb", 0.3827, 0.8766, 0.4826], ["Nb", 0.7576, 0.1217, 0.6371], ["Si", 0.3801, 0.3443, 0.7228], ["Nb", 0.9486, 0.967, 0.5734], ["O", 0.342, 0.794, 0.5996], ["O", 0.7629, 0.2943, 0.6267], ["Nb", 0.7429, 0.4368, 0.6474], ["O", 0.916, 0.5246, 0.7285], ["O", 0.8019, 0.2995, 0.9083], ["Si", 0.4201, 0.8884, 0.5791], ["Nb", 0.8158, 0.0526, 0.758], ["O", 0.8412, 0.269, 0.4542], ["Nb", 0.342, 0.5095, 0.9054], ["O", 0.0944, 0.1102, 0.806], ["O", 0.3723, 0.9905, 0.7394], ["O", 0.675, 0.9593, 0.9437], ["O", 0.2982, 0.7726, 0.4577], ["O", 0.7196, 0.455, 0.958], ["Nb", 0.1309, 0.3116, 0.5478], ["O", 0.6483, 0.5556, 0.6835], ["Nb", 0.2366, 0.7239, 0.8369], ["O", 0.1725, 0.2582, 0.5929], ["Si", 0.882, 0.465, 0.5455], ["O", 0.7719, 0.3702, 0.6961], ["Si", 0.2547, 0.4806, 0.4448], ["O", 0.6852, 0.1663, 0.9878], ["O", 0.3847, 0.9002, 0.5362], ["O", 0.7947, 0.7032, 0.7649], ["O", 0.1833, 0.8655, 0.7427], ["O", 0.6737, 0.1337, 0.7596], ["Nb", 0.0978, 0.0527, 0.4843], ["O", 0.3281, 0.2221, 0.732], ["O", 0.4304, 0.9774, 0.4469], ["O", 0.3037, 0.6497, 0.7927], ["O", 0.3683, 0.4652, 0.4201], ["O", 0.5694, 0.3097, 0.9558], ["O", 0.1346, 0.8518, 0.9159], ["O", 0.4106, 0.0103, 0.5996], ["O", 0.4589, 0.6383, 0.735], ["O", 0.582, 0.6073, 0.9859], ["Si", 0.6609, 0.7721, 0.4908], ["Nb", 0.0904, 0.8822, 0.6577], ["Si", 0.8416, 0.4024, 0.4622], ["O", 0.953, 0.949, 0.7706], ["O", 0.8288, 0.0592, 0.5917], ["O", 0.7543, 0.9671, 0.6579], ["O", 0.0109, 0.3113, 0.702], ["O", 0.7689, 0.3337, 0.7615], ["Nb", 0.9803, 0.8437, 0.9248], ["O", 0.4184, 0.0912, 0.6689], ["O", 0.7508, 0.9352, 0.7297], ["O", 0.2674, 0.3835, 0.5353], ["Nb", 0.9768, 0.2167, 0.8185], ["O", 0.2382, 0.6438, 0.7256], ["O", 0.9347, 0.7304, 0.8951], ["Nb", 0.2731, 0.9475, 0.9062], ["O", 0.7301, 0.8232, 0.4568], ["O", 0.1365, 0.0832, 0.729], ["Nb", 0.8887, 0.6848, 0.6013], ["O", 0.9257, 0.5883, 0.5603], ["O", 0.405, 0.2296, 0.6146], ["O", 0.6826, 0.635, 0.4905], ["O", 0.8338, 0.7712, 0.6908], ["Nb", 0.2852, 0.3131, 0.6335], ["O", 0.685, 0.1719, 0.6856], ["O", 0.6159, 0.4719, 0.6166], ["O", 0.0335, 0.6944, 0.9575], ["O", 0.9115, 0.3577, 0.8429], ["O", 0.589, 0.5955, 0.4252], ["Nb", 0.5536, 0.4816, 0.9547], ["O", 0.9156, 0.1558, 0.6545]]}, "structure_after_r2scan": {"lattice_angstrom": [[11.771, 0.0, 0.0], [0.0, 11.771, 0.0], [0.0, 0.0, 36.191]], "sites_fractional": [["Al", 0.0212, 0.022, 0.4093], ["In", 0.222, 0.2423, 0.4073], ["Al", 0.0235, 0.5079, 0.4057], ["In", 0.2365, 0.7266, 0.405], ["Al", 0.5138, 0.0259, 0.4123], ["In", 0.7349, 0.2222, 0.4106], ["Al", 0.4862, 0.5104, 0.3986], ["In", 0.7247, 0.7383, 0.408], ["As", 0.1054, 0.3699, 0.3621], ["As", 0.3821, 0.1334, 0.3702], ["As", 0.112, 0.874, 0.3692], ["As", 0.3822, 0.6388, 0.3593], ["As", 0.6139, 0.3684, 0.3683], ["As", 0.8875, 0.1231, 0.3677], ["As", 0.6027, 0.8772, 0.3685], ["As", 0.8889, 0.6351, 0.3694], ["Al", 0.993, 0.2447, 0.3241], ["In", 0.2533, 0.0012, 0.3278], ["Al", 0.9979, 0.7534, 0.3256], ["In", 0.2477, 0.4961, 0.3245], ["Al", 0.499, 0.2509, 0.3264], ["In", 0.749, 0.9962, 0.3275], ["Al", 0.5044, 0.7581, 0.3232], ["In", 0.7515, 0.4989, 0.3284], ["As", 0.1142, 0.125, 0.2846], ["As", 0.3858, 0.375, 0.2846], ["As", 0.1142, 0.625, 0.2846], ["As", 0.3858, 0.875, 0.2846], ["As", 0.6142, 0.125, 0.2846], ["As", 0.8858, 0.375, 0.2846], ["As", 0.6142, 0.625, 0.2846], ["As", 0.8858, 0.875, 0.2846], ["Al", 0.0, 0.0, 0.2439], ["In", 0.25, 0.25, 0.2439], ["Al", 0.0, 0.5, 0.2439], ["In", 0.25, 0.75, 0.2439], ["Al", 0.5, 0.0, 0.2439], ["In", 0.75, 0.25, 0.2439], ["Al", 0.5, 0.5, 0.2439], ["In", 0.75, 0.75, 0.2439], ["As", 0.1142, 0.375, 0.2033], ["As", 0.3858, 0.125, 0.2033], ["As", 0.1142, 0.875, 0.2033], ["As", 0.3858, 0.625, 0.2033], ["As", 0.6142, 0.375, 0.2033], ["As", 0.8858, 0.125, 0.2033], ["As", 0.6142, 0.875, 0.2033], ["As", 0.8858, 0.625, 0.2033], ["Al", 0.0, 0.25, 0.1626], ["In", 0.25, 0.0, 0.1626], ["Al", 0.0, 0.75, 0.1626], ["In", 0.25, 0.5, 0.1626], ["Al", 0.5, 0.25, 0.1626], ["In", 0.75, 0.0, 0.1626], ["Al", 0.5, 0.75, 0.1626], ["In", 0.75, 0.5, 0.1626], ["As", 0.1142, 0.125, 0.122], ["As", 0.3858, 0.375, 0.122], ["As", 0.1142, 0.625, 0.122], ["As", 0.3858, 0.875, 0.122], ["As", 0.6142, 0.125, 0.122], ["As", 0.8858, 0.375, 0.122], ["As", 0.6142, 0.625, 0.122], ["As", 0.8858, 0.875, 0.122], ["Al", 0.0037, 0.9952, 0.0821], ["In", 0.2483, 0.2549, 0.0798], ["Al", 0.0087, 0.4925, 0.0805], ["In", 0.2495, 0.7515, 0.0821], ["Al", 0.5029, 0.9969, 0.0793], ["In", 0.7549, 0.2414, 0.0801], ["Al", 0.4984, 0.4988, 0.081], ["In", 0.7456, 0.7564, 0.082], ["As", 0.1079, 0.3662, 0.0333], ["As", 0.3924, 0.1349, 0.0394], ["As", 0.1144, 0.8713, 0.0395], ["As", 0.3824, 0.6294, 0.0409], ["As", 0.6033, 0.3638, 0.0415], ["As", 0.8982, 0.1157, 0.0417], ["As", 0.6274, 0.8801, 0.0364], ["As", 0.8932, 0.6294, 0.0436], ["Al", 0.9841, 0.2285, 0.9882], ["In", 0.2356, 0.0223, 0.0036], ["Al", 0.9876, 0.7546, 0.0001], ["In", 0.2484, 0.5048, 0.9992], ["Al", 0.5427, 0.1966, 0.9897], ["In", 0.7844, 0.0008, 0.99], ["Al", 0.5245, 0.7277, 0.0019], ["In", 0.7673, 0.4824, 0.0131], ["Si", 0.6389, 0.7349, 0.5725], ["O", 0.4895, 0.8057, 0.9629], ["O", 0.5024, 0.5092, 0.9093], ["O", 0.3174, 0.576, 0.8671], ["O", 0.0046, 0.9977, 0.5289], ["O", 0.1014, 0.4507, 0.8865], ["Si", 0.1455, 0.7269, 0.7308], ["O", 0.8952, 0.1269, 0.7315], ["O", 0.98, 0.7404, 0.6317], ["Nb", 0.6641, 0.2431, 0.7285], ["O", 0.8826, 0.4342, 0.5032], ["O", 0.2012, 0.5483, 0.9402], ["O", 0.0623, 0.9384, 0.6077], ["O", 0.9093, 0.8592, 0.9745], ["O", 0.3064, 0.8078, 0.8692], ["O", 0.5021, 0.4858, 0.4858], ["Nb", 0.0567, 0.5927, 0.9121], ["Si", 0.6174, 0.5285, 0.4664], ["O", 0.4863, 0.0762, 0.9676], ["O", 0.3473, 0.3481, 0.6801], ["Si", 0.4615, 0.0854, 0.6288], ["Si", 0.3388, 0.5765, 0.7534], ["O", 0.8897, 0.1404, 0.9562], ["O", 0.9272, 0.5042, 0.9189], ["O", 0.3013, 0.9339, 0.9567], ["O", 0.3161, 0.3403, 0.8964], ["O", 0.025, 0.197, 0.8745], ["O", 0.0024, 0.9632, 0.6831], ["O", 0.9908, 0.9623, 0.453], ["Nb", 0.2991, 0.058, 0.7094], ["Si", 0.7361, 0.855, 0.6945], ["O", 0.5985, 0.0917, 0.6238], ["O", 0.985, 0.3623, 0.5598], ["Nb", 0.3847, 0.4783, 0.524], ["O", 0.9569, 0.9874, 0.9078], ["O", 0.1961, 0.3523, 0.4511], ["Nb", 0.1089, 0.9473, 0.7808], ["Nb", 0.8957, 0.671, 0.7379], ["O", 0.865, 0.1159, 0.8108], ["O", 0.157, 0.5628, 0.4243], ["O", 0.1713, 0.189, 0.6636], ["O", 0.304, 0.4348, 0.6137], ["O", 0.1768, 0.6202, 0.6238], ["O", 0.5117, 0.4089, 0.5526], ["O", 0.1532, 0.849, 0.8161], ["O", 0.0327, 0.2828, 0.938], ["Nb", 0.5253, 0.9469, 0.9424], ["O", 0.4374, 0.9627, 0.8983], ["O", 0.6073, 0.6023, 0.5659], ["O", 0.7487, 0.4228, 0.5611], ["O", 0.2225, 0.9642, 0.488], ["O", 0.5189, 0.7833, 0.4873], ["O", 0.9086, 0.7997, 0.5668], ["O", 0.4264, 0.6315, 0.6533], ["O", 0.225, 0.9357, 0.6714], ["O", 0.7333, 0.7312, 0.6059], ["O", 0.0436, 0.6903, 0.7593], ["O", 0.0033, 0.3037, 0.7778], ["O", 0.8425, 0.5233, 0.6333], ["O", 0.1023, 0.1137, 0.9733], ["O", 0.8658, 0.3327, 0.9899], ["Nb", 0.3158, 0.6196, 0.6111], ["O", 0.3542, 0.5905, 0.5576], ["O", 0.1132, 0.1864, 0.5133], ["O", 0.6209, 0.1079, 0.4269], ["O", 0.1201, 0.1142, 0.4325], ["Nb", 0.9669, 0.3618, 0.8924], ["Nb", 0.7563, 0.2794, 0.9548], ["O", 0.3889, 0.4479, 0.9652], ["O", 0.1857, 0.0598, 0.9026], ["Nb", 0.0413, 0.1194, 0.9233], ["O", 0.5195, 0.3134, 0.7274], ["Nb", 0.5351, 0.6467, 0.69], ["Si", 0.6198, 0.4656, 0.5726], ["O", 0.9204, 0.4657, 0.4351], ["O", 0.341, 0.4377, 0.7486], ["O", 0.5325, 0.8068, 0.5868], ["O", 0.2856, 0.5302, 0.4851], ["Nb", 0.0385, 0.141, 0.6883], ["Nb", 0.907, 0.354, 0.739], ["O", 0.6872, 0.7932, 0.535], ["O", 0.7064, 0.4275, 0.459], ["O", 0.0862, 0.7378, 0.691], ["O", 0.1112, 0.6562, 0.8638], ["O", 0.613, 0.7882, 0.6907], ["Nb", 0.3796, 0.8666, 0.4832], ["Nb", 0.7573, 0.0982, 0.6388], ["Si", 0.3795, 0.3274, 0.7236], ["Nb", 0.9466, 0.9471, 0.5734], ["O", 0.3206, 0.7802, 0.6003], ["O", 0.7616, 0.2716, 0.6295], ["Nb", 0.7373, 0.4157, 0.6485], ["O", 0.9125, 0.5095, 0.7317], ["O", 0.814, 0.2934, 0.9076], ["Si", 0.4095, 0.8674, 0.5805], ["Nb", 0.8187, 0.0366, 0.7621], ["O", 0.8439, 0.2606, 0.454], ["Nb", 0.3318, 0.4777, 0.9097], ["O", 0.1014, 0.0962, 0.8063], ["O", 0.3658, 0.9786, 0.7422], ["O", 0.6796, 0.9547, 0.9416], ["O", 0.297, 0.7633, 0.4577], ["O", 0.7189, 0.447, 0.9563], ["Nb", 0.1301, 0.2966, 0.5483], ["O", 0.6394, 0.5392, 0.6822], ["Nb", 0.2453, 0.694, 0.8409], ["O", 0.1744, 0.2428, 0.593], ["Si", 0.8794, 0.4466, 0.5469], ["O", 0.7637, 0.3556, 0.6982], ["Si", 0.2524, 0.4748, 0.4453], ["O", 0.6895, 0.16, 0.9863], ["O", 0.379, 0.8854, 0.5374], ["O", 0.8003, 0.6871, 0.7726], ["O", 0.183, 0.8519, 0.7441], ["O", 0.6783, 0.1198, 0.7632], ["Nb", 0.0923, 0.0399, 0.4839], ["O", 0.3236, 0.2077, 0.7337], ["O", 0.4312, 0.968, 0.4483], ["O", 0.3088, 0.6301, 0.7939], ["O", 0.3648, 0.4601, 0.4201], ["O", 0.5732, 0.2998, 0.9536], ["O", 0.135, 0.8384, 0.9167], ["O", 0.4105, 0.9874, 0.6024], ["O", 0.4611, 0.6196, 0.7357], ["O", 0.5829, 0.5997, 0.9848], ["Si", 0.6554, 0.7592, 0.4924], ["Nb", 0.0916, 0.8688, 0.6578], ["Si", 0.8418, 0.3935, 0.4626], ["O", 0.9536, 0.9317, 0.7747], ["O", 0.8257, 0.036, 0.5938], ["O", 0.7532, 0.9478, 0.662], ["O", 0.0014, 0.295, 0.7014], ["O", 0.7723, 0.3159, 0.7634], ["Nb", 0.98, 0.8371, 0.9254], ["O", 0.4169, 0.0746, 0.671], ["O", 0.7484, 0.92, 0.7342], ["O", 0.2656, 0.3696, 0.5351], ["Nb", 0.9878, 0.2042, 0.8201], ["O", 0.2418, 0.6301, 0.7267], ["O", 0.9339, 0.7202, 0.8973], ["Nb", 0.2763, 0.9309, 0.9074], ["O", 0.727, 0.8131, 0.4593], ["O", 0.1332, 0.0713, 0.7283], ["Nb", 0.8817, 0.6678, 0.6034], ["O", 0.9175, 0.5707, 0.5625], ["O", 0.4057, 0.2088, 0.6152], ["O", 0.6787, 0.6224, 0.4916], ["O", 0.832, 0.7545, 0.6966], ["Nb", 0.2871, 0.2953, 0.6338], ["O", 0.684, 0.1532, 0.6886], ["O", 0.6099, 0.443, 0.6171], ["O", 0.0362, 0.6884, 0.9592], ["O", 0.9289, 0.3507, 0.8428], ["O", 0.5873, 0.587, 0.426], ["Nb", 0.5515, 0.47, 0.9554], ["O", 0.9129, 0.1336, 0.6557]]}, "definitions": "The barrier for holes is the channel's valence edge less the insulator's, and that for electrons is the insulator's conduction edge less the channel's. By our own rule, the glass's valence edge passes over one filled level for every 20 anions, which in oxides usually puts it 0.2 to 0.7 eV under the highest, and with nitrogen can put it further. Its conduction edge passes over up to as many empty levels that are spread over fewer than ten atoms.", "run_times": ["r²SCAN and HSE06 on the channel's crystal in our DFT code (8 atoms): 322 s on 16 vCPUs (Intel Xeon).", "melt, quench and vibrations of the glass with PET-MAD, 6 runs (104 atoms): 1,826 to 2,383 s each on 4 vCPUs (AMD EPYC, Intel Xeon).", "r²SCAN relaxation of the glass in our DFT code, 6 runs (104 atoms): 190 to 416 s each on 16 vCPUs (AMD EPYC).", "levels of the glass in our DFT code, once with HSE06 and twice with dielectric-dependent PBE0, 6 runs (104 atoms): 345 to 528 s each on 16 vCPUs (AMD EPYC).", "melt and quench of the insulator on the channel with PET-MAD, 10 runs (244 atoms): 637 to 1,493 s each on 16 vCPUs (AMD EPYC, Intel Xeon).", "r²SCAN relaxation of the stack in our DFT code, 10 runs (244 atoms): 249 to 1,093 s each on 16 vCPUs (AMD EPYC, Intel Xeon)."]}